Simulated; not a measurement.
{"formula": "Bi2NiF8", "space_group": "C2/m", "property": "effective masses", "method": {"name": "r²SCAN+U+rVV10 without spin–orbit coupling or phonons, as the bare bands' conductivity masses, averaged over each edge's carriers at 300 K", "program": "The DFT code and BoltzTraP2 26.3.1"}, "notes": ["A carrier's mass is the harmonic mean over directions.", "The distance to the next band is the least at one k-point, among the states within 0.1 eV of the edge.", "Spin–orbit coupling on its heavy atoms can change the masses markedly.", "The moments are held in their order, which a real crystal may have lost at 300 K. Another order, even of nearly the same energy, can halve or double a heavy mass.", "Values are capped at 50 mₑ. A heavier mass is only rough, and the interpolation's noise can make it far too light.", "These masses can depend strongly on the U, and with the same U two codes differed by a quarter in one of our tests. Real carriers in such a crystal may hop as small polarons, which are left out.", "The remaining notes are on the crystal's structure and ground state.", "In our tests on five chlorides and bromides, the gap in r²SCAN with a U was up to 1.5 eV too narrow. We have tested no fluoride, whose gap may be several eV too narrow.", "With spin–orbit coupling a gap in r²SCAN+U+rVV10 is usually too narrow, so it needn't be nearer the real one than the gap without.", "r²SCAN+U+rVV10 can choose the wrong magnetic order, or give one to a crystal that really has none."], "caution": "Some of these results are doubtful; see the notes after them.", "structure": {"cell": {"a": 13.576, "b": 3.599, "c": 5.748, "beta": 80.25}, "sites": [["Bi", "4i", 0.3343, 0, 0.6919], ["Ni", "2a", 0, 0, 0], ["F", "4i", 0.0954, 0, 0.4974], ["F", "4i", 0.145, 0, 0.0153], ["F", "4i", 0.2865, 0, 0.3305], ["F", "4i", 0.4925, 0, 0.7924]], "relaxed_in": "r²SCAN+U+rVV10 (U = 2.4 eV on Ni)", "starting_structure": "a calculated one from the Alexandria database"}, "values": {"electron_mass_mₑ": 26, "electron_masses_by_direction_mₑ": {"along b": 10, "along c": "over 50", "normal to the bc plane": "over 50"}, "electron_mass_within_layers_mₑ": 19, "electron_density_of_states_mass_mₑ": 15, "effective_density_of_conduction_states_at_300_K_per_cm3": 1.4e+21, "distance_to_the_next_conduction_band_of_its_spin_eV": 0.04, "hole_mass_mₑ": 6.6, "hole_masses_by_direction_mₑ": {"along b": 2.8, "at 21° from [101]": 16, "at 23° from [10−1]": 25}, "hole_mass_within_layers_mₑ": 4.8, "hole_density_of_states_mass_mₑ": 9.8, "effective_density_of_valence_states_at_300_K_per_cm3": 7.7e+20, "distance_to_the_next_valence_band_of_its_spin_eV": 0.02}, "ground_state": {"method": "r²SCAN+U+rVV10", "program": "dft", "energy_above_hull_meV_per_atom": 113, "magnetic_order": "antiferromagnetic"}, "notes_on_the_results": {"notes": ["Electrons: 10.5 mₑ along b, 50 along c and 420 normal to the bc plane, with a harmonic mean of 25.6. Within the layers the mass runs from 10.5 mₑ along b to 90 at 15° from [101], with a harmonic mean of 18.9, or 17.4 with the heavier counted as 50. Their density-of-states mass, with all bands and valleys, is 14.7 mₑ. At the edge's own wavevector, the next band of its spin lies 0.26 eV higher. Among the states within 0.1 eV of the edge, that vertical distance falls to about 0.04 eV.", "The magnetic cell is twice as large as the crystal's primitive cell. That folds the bands, so the next band can be the same one, brought from another wavevector."], "on_the_method": {"known_error": "We have no test on magnets or on bands as narrow as its electrons' and holes', whose masses depend strongly on the functional and the U, and whose real carriers often hop as small polarons."}}, "run_times": {"this_property": ["r²SCAN+U+rVV10 single point with band energies, 5 runs (22 atoms, 192 k-points, spin-polarised): from 40 s (bands at 101 k-points) to 82 s (bands at 320 k-points) on 16 vCPUs, summing to 5.3 min.", "BoltzTraP2, band interpolation and Boltzmann transport (22 atoms, 14 bands, 421 irreducible k-points): 11 s on 4 vCPUs (AMD EPYC).", "Together these used 86 vCPU-minutes."]}}